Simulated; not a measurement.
{"formula": "KHg(HF2)F4", "space_group": "P-1", "property": "electric field gradients and quadrupole couplings", "method": {"name": "r²SCAN", "program": "dft", "known_error": "These runs use's own PAW data, which differ from the ground state's."}, "notes": ["The gradients are for atoms at rest. Vzz is the tensor's principal value of largest size. A coupling is the size of eQVzz/h, for the isotope's tabulated quadrupole moment Q (Stone, IAEA, INDC(NDS)-0833, 2021). A site's number counts its element's sites in the structure's order.", "Spin–orbit coupling is left out, which can move the gradients at and beside Hg. In our tests it moved some heavy elements' by next to nothing, and Bi's in Bi₂Se₃ by over half.", "We haven't compared a gradient at Hg with measurement, so the known error doesn't cover it.", "Our tests had no ²H.", "The remaining notes are on the crystal's structure and ground state.", "The gap of a halide in r²SCAN is typically 25 to 35% too narrow, by our tests."], "caution": "Some of these results are doubtful; see the notes after them.", "values": {"sites": {"K": {"Vzz_1e21_V_per_m2": -1.49, "asymmetry": 0.83, "isotope": "39K", "quadrupole_coupling_size_MHz": 2.17, "highest_NQR_line_MHz": 1.2}, "Hg": {"Vzz_1e21_V_per_m2": -13.7, "asymmetry": 0.33, "Vzz_axis": "at 81° to its shortest bond (to F)", "isotope": "201Hg", "quadrupole_coupling_size_MHz": 129, "highest_NQR_line_MHz": 65.5}, "H": {"Vzz_1e21_V_per_m2": 0.61, "asymmetry": 0.22, "isotope": "2H", "quadrupole_coupling_size_MHz": 0.042, "highest_NQR_line_MHz": 0.034}, "F1": {"Vzz_1e21_V_per_m2": 29.8, "asymmetry": 0.01}, "F2": {"Vzz_1e21_V_per_m2": 30.6, "asymmetry": 0.07}, "F3": {"Vzz_1e21_V_per_m2": 9.55, "asymmetry": 0.39}}}, "structure": {"cell": {"a": 4.546, "b": 5.134, "c": 5.76, "alpha": 93.29, "beta": 104.58, "gamma": 95.12}, "sites": [["K", "1a", 0, 0, 0], ["Hg", "1h", 0.5, 0.5, 0.5], ["H", "1e", 0.5, 0.5, 0], ["F", "2i", 0.1315, 0.5981, 0.2929], ["F", "2i", 0.2819, 0.164, 0.5087], ["F", "2i", 0.4686, 0.6884, 0.9057]], "relaxed_in": "r²SCAN", "starting_structure": "a calculated one from the Alexandria database"}, "ground_state": {"method": "r²SCAN", "program": "dft", "energy_above_hull_meV_per_atom": 0, "magnetic_order": "none"}, "notes_on_the_results": {"notes": ["Where the asymmetry is near 1, Vzz's sign and axis say little.", "The remaining notes are on the crystal's structure and ground state.", "The crystal's relaxation began in space group P1 with 9 atoms in the primitive cell, and ended within 0.03 Å of the higher symmetry of space group P-1."]}, "run_times": {"this_property": ["r²SCAN single point with electric field gradients (9 atoms, 320 k-points): 36 s on 4 vCPUs (Intel Xeon)."]}}